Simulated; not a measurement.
{"formula": "Na2Nb2Se3S", "space_group": "P3m1", "property": "band gap", "method": {"name": "HSE06, without phonons or spin–orbit coupling, but for the values that name the coupling", "program": "dft", "known_error": "In our tests on 150 semiconductors to which it gave 1 to 4 eV, HSE06 missed the measured gap by 0.3 eV on average, and was up to about 1 eV too narrow in ionic ones."}, "notes": ["HSE06's band edges were sought on its k-mesh, at points where the ground state's bands lie at or near their edges, and where its own levels pointed to a narrower gap. So a place that symmetry doesn't fix is usually taken from those bands, and is only rough.", "Coordinates of k are in the reciprocal axes of the conventional cell."], "structure": {"cell": {"a": 3.526, "c": 14.685}, "sites": [["Na", "1a", 0, 0, 0], ["Na", "1a", 0, 0, 0.4915], ["Nb", "1a", 0, 0, 0.2357], ["Nb", "1a", 0, 0, 0.7448], ["Se", "1b", "1/3", "2/3", 0.6323], ["Se", "1b", "1/3", "2/3", 0.8572], ["Se", "1c", "2/3", "1/3", 0.3488], ["S", "1c", "2/3", "1/3", 0.1326]], "relaxed_in": "r²SCAN", "starting_structure": "a calculated one from the Open Quantum Materials Database"}, "values": {"band_gap_eV": 1.0, "gap_type": "indirect", "valence_top_at": "Γ", "conduction_bottom_at": "near k = (0.16, 0.15, 0)", "least_direct_gap_eV": 1.28, "least_direct_gap_at": "H", "band_gap_with_spin_orbit_eV": 0.99}, "ground_state": {"method": "r²SCAN", "program": "dft", "energy_above_hull_meV_per_atom": 7, "band_gap_eV": 0.71, "magnetic_order": "none"}, "notes_on_the_results": {"notes": ["The gap with spin–orbit coupling is HSE06's, less the 0.01 eV that the coupling takes from the gap in r²SCAN on this structure."]}, "run_times": {"this_property": ["HSE06 single point with band energies (8 atoms, 144 k-points, bands at 3 k-points): 37 s on 16 vCPUs (AMD EPYC).", "HSE06 single point (8 atoms, 144 k-points): 20 s on 16 vCPUs (Intel Xeon).", "r²SCAN+SOC single point with band energies (8 atoms, 144 k-points, with a search for the band edges over many further k-points): 33 s on 16 vCPUs (Intel Xeon).", "Together these used 24 vCPU-minutes.", "Of these, the runs added for a study of the band edges with spin–orbit coupling (methods run: r²SCAN+SOC) used 8.8 vCPU-minutes.", "A calculation may also rest on runs that weren't added for it."]}}